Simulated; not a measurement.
{"formula": "PdPtZn2", "space_group": "Fm-3m", "property": "optical response and colour of a metal", "method": {"name": "r²SCAN", "program": "dft", "known_error": "In our tests on 21 metals, its reflectance near 633 nm missed the measured one by 4 percentage points in the median, but by 19 to 28 in copper, TiN and AuAl₂, and in an earlier test by 38 in VN."}, "notes": ["The spectrum is that of independent particles, without local fields or spin–orbit coupling. The free electrons' damping isn't calculated, but taken as 0.1 eV. The transitions between bands are smeared by 0.1 eV, and their lifetimes, which would smooth peaks and dips, are left out.", "A reflectance is a flat surface's at normal incidence, and the colour is that of its mirror reflection in daylight. They and ε are means over polarisations. The film is free-standing and has that mean ε, and the sunlight is AM1.5G. The sphere is far smaller than the wavelength, and a value for a range is a mean over photon energy.", "The lowest plasmon is taken as the first energy at which ε₁ rises through zero with an ε₂ under 2, or under 5 if that zero is sharp. The strongest peak of energy loss can lie far higher. Over 8 eV ε₁ often grazes zero, so the plasmon can be many eV wide, and another zero could have counted. Its energy hasn't been tested against measurement."], "caution": "The crystal's structure or ground state is in some doubt; see the notes after the results.", "values": {"unscreened_plasma_energy_of_free_electrons_eV": 7.15, "lowest_plasmon_eV": 18.32, "interband_onset_eV": null, "reflectance_percent": {"450 nm": 51, "550 nm": 51, "633 nm": 58, "650 nm": 59}, "permittivity_at_633_nm": {"ε1": -5.9, "ε2": 10}, "interband_ε2": {"0.5 eV": 63, "0.75 eV": 30, "1 eV": 13, "1.25 eV": 8.9, "1.5 eV": 8.4, "2 eV": 9.9, "3 eV": 8.6, "5 eV": 7.5}, "plasmonic_quality_−ε1/ε2_at_633_nm": 0.57, "colour_CIELAB": {"L*": 77, "a*": 4, "b*": 1, "C*": 4}, "sunlight_absorbed_by_an_opaque_piece_percent": 30, "daylight_through_a_10_nm_film_percent": 37, "absorption_of_a_small_sphere_in_water_um2_per_um3": {"400 to 700 nm": 25, "700 to 1350 nm": 4.8}, "mean_interband_ε2_from_800_to_2500_nm": 22}, "structure": {"cell": {"a": 6.076}, "sites": [["Pd", "4a", 0, 0, 0], ["Pt", "4b", 0.5, 0.5, 0.5], ["Zn", "8c", 0.25, 0.25, 0.25]], "relaxed_in": "r²SCAN", "starting_structure": "a calculated one from the Alexandria database"}, "ground_state": {"method": "r²SCAN", "program": "dft", "energy_above_hull_meV_per_atom": 20, "magnetic_order": "none"}, "notes_on_the_results": {"notes": ["The mean ε₁ first rises through zero at 4.11 eV, but with an ε₂ of 5.3 that is too damped to count as a plasmon. The lowest zero that is sharp, or has little loss, is the plasmon at 18.32 eV.", "Up to 8 eV, the mean ε₂ of the transitions between bands has local peaks of 12 at 2.5 eV and 7.7 at 5.1 eV. It is already over 1 at 0.3 eV, the lowest energy that is looked at, so no onset is given. A clear window, in which it stays under 1 just above the plasmon, is looked for only where the plasmon lies under 5 eV.", "Between 0.5 and 5 eV, a small sphere of it in water absorbs with its most prominent peak at 3.99 eV, where its cross-section for each volume is 59 μm² per μm³ and ε is −0.47 + 5.6i. The sphere's plasmon needs ε₁ near −3.5 and a small ε₂.", "The remaining notes are on the crystal's structure and ground state.", "The crystal lies 20 meV per atom above another structure of this formula, one from our own calculations in space group I4/mmm."]}, "run_times": {"this_property": ["r²SCAN single point with independent-particle optics (4 atoms, 1,024 k-points, 61 bands, k·p interpolation between the k-points): 40 s on 4 vCPUs (Intel Xeon)."]}}